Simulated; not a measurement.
{"formula": "La2NiAl4Ge2", "space_group": "I4/mmm", "property": "surface energy and work function", "of": {"face": "(1 0 1)", "termination": "Al, with Ge at 0.36 Å beneath it as cut"}, "method": {"name": "r²SCAN on a slab", "program": "dft", "known_error": "In our r²SCAN tests on four faces of Fe and Ni, work functions were 0.25 to 1.0 eV too low, and Fe's mean surface energy matched measurement; other magnets' are untested."}, "notes": ["The slab was started in the crystal's magnetic order, and no other was tried at the face.", "The surface stress is rough: in our test on one face of a metal, it went from 0.8 to 1.9 N/m with the mesh and the thickness.", "The slab is bare and stoichiometric. A learned potential (PET-OMat) chose its cut and starting positions, from which r²SCAN relaxed it. A reconstruction may have been missed, and no other thickness was tried.", "The remaining notes are on the crystal's structure and ground state.", "r²SCAN can give a metal moments that are too large, or that the real one lacks, and can choose the wrong order."], "structure": {"cell": {"a": 4.236, "c": 20.161}, "sites": [["La", "4e", 0, 0, 0.1861], ["Ni", "2a", 0, 0, 0], ["Al", "8g", 0, 0.5, 0.0639], ["Ge", "4e", 0, 0, 0.3503]], "relaxed_in": "r²SCAN", "starting_structure": "a guess, made by putting other elements into another crystal's structure, and relaxing or resizing it with learned potentials", "slab": {"atoms": 27, "thickness_A": 12.4, "surface_cell": {"a": 4.24, "b": 10.52, "gamma": 101.6}}}, "values": {"surface_energy_J_per_m2": 1.13, "work_function_eV": 3.49, "tensile_surface_stress_averaged_over_directions_N_per_m": 1.5, "outer_atoms_move_out_from_slab_middle_A": {"Al": -0.23}}, "ground_state": {"method": "r²SCAN", "program": "dft", "energy_above_hull_meV_per_atom": 46, "magnetic_order": "ferromagnetic"}, "notes_on_the_results": {"notes": ["The cut breaks 9.2 La–Ge (3.08 Å), 4.6 Al–Ge (2.74 Å), 4.6 La–Al (3.25 Å), 4.6 La–La (3.95 Å), 4.6 Ni–Al (2.48 Å) and 2.3 Al–Al (2.58 Å) bonds per nm², besides 9.2 Al–Al (3.00 Å) contacts, for the two new faces together."]}, "run_times": {"this_property": ["The learned potential PET-OMat, first guess at the structure, which DFT may not use (9 atoms): 11 s on 4 vCPUs (AMD EPYC).", "The learned potential PET-OMat, screening and relaxations of candidate slabs, 3 runs (at most 96 atoms): from 72 s (1 face) to 4.3 min (13 faces) on 16 vCPUs (AMD EPYC), summing to 6.8 min.", "r²SCAN relaxation in a fixed cell, 3 runs (spin-polarised, cell with vacuum): from 30 s (18 atoms, 81 k-points, 6 steps) to 77 s (27 atoms, 36 k-points, 6 steps) on 16 vCPUs, summing to 3.0 min.", "r²SCAN single point, 6 runs (spin-polarised): from 24 s (18 atoms, 169 k-points, cell with vacuum) to 1.9 min (9 atoms, 1,235 k-points) on 16 vCPUs, summing to 7.2 min.", "Together these used 4.6 vCPU-hours.", "These runs were for 3 cuts of its faces together."]}}